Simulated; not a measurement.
{"formula": "Sn2I3Cl", "space_group": "C2/m", "property": "electric field gradients and quadrupole couplings", "method": {"name": "r²SCAN+rVV10", "program": "dft", "known_error": "In our tests on 74 crystals, 83 quadrupole couplings of various elements lay typically 10% from the measured ones, and within 25% four times in five, though small ones can be far off."}, "notes": ["The gradients are for atoms at rest. Vzz is the tensor's principal value of largest size. A coupling is the size of eQVzz/h, for the isotope's tabulated quadrupole moment Q (Stone, IAEA, INDC(NDS)-0833, 2021). A site's number counts its element's sites in the structure's order.", "Spin–orbit coupling is left out, which can move the gradients at and beside Sn and I. In our tests it moved some heavy elements' by next to nothing, and Bi's in Bi₂Se₃ by over half.", "The remaining notes are on the crystal's structure and ground state.", "The gap of a halide in r²SCAN+rVV10 is typically 25 to 35% too narrow, by our tests.", "With spin–orbit coupling a gap in r²SCAN+rVV10 is usually too narrow, so it needn't be nearer the real one than the gap without."], "values": {"sites": {"Sn1": {"Vzz_1e21_V_per_m2": 2.65, "asymmetry": 0.21}, "Sn2": {"Vzz_1e21_V_per_m2": -2.88, "asymmetry": 0.51}, "I1": {"Vzz_1e21_V_per_m2": -19.1, "asymmetry": 0.3, "isotope": "127I", "quadrupole_coupling_size_MHz": 317, "highest_NQR_line_MHz": 93.4}, "I2": {"Vzz_1e21_V_per_m2": 10.9, "asymmetry": 0.46, "isotope": "127I", "quadrupole_coupling_size_MHz": 181, "highest_NQR_line_MHz": 52.3}, "I3": {"Vzz_1e21_V_per_m2": 9.72, "asymmetry": 0.22, "isotope": "127I", "quadrupole_coupling_size_MHz": 162, "highest_NQR_line_MHz": 48.1}, "Cl": {"Vzz_1e21_V_per_m2": -1.25, "asymmetry": 0.12, "Vzz_axis": "at 82° to its shortest bond (to Sn)", "isotope": "35Cl", "quadrupole_coupling_size_MHz": 2.47, "highest_NQR_line_MHz": 1.24}}}, "structure": {"cell": {"a": 17.898, "b": 4.433, "c": 12.472, "beta": 117.29}, "sites": [["Sn", "4i", 0.1155, 0, 0.4318], ["Sn", "4i", 0.3697, 0, 0.1724], ["I", "4i", 0.1492, 0, 0.0128], ["I", "4i", 0.2692, 0, 0.3761], ["I", "4i", 0.4452, 0, 0.7762], ["Cl", "4i", 0.0686, 0, 0.6528]], "relaxed_in": "r²SCAN+rVV10", "starting_structure": "a calculated one from the Alexandria database"}, "ground_state": {"method": "r²SCAN+rVV10", "program": "dft", "energy_above_hull_meV_per_atom": 32, "magnetic_order": "none"}, "notes_on_the_results": {"notes": ["By Löwdin's projections, Cl's p orbital along the axis of Vzz holds 1.84 electrons, and the two across it 1.81 each on average. These counts move charge from anions to cations, so they compare only between sites with like neighbours, and to about 0.03 electron. In our tests an imbalance of under 0.2 electron followed the gradient poorly."]}, "run_times": {"this_property": ["r²SCAN+rVV10 single point with electric field gradients (12 atoms, 108 k-points): 18 s on 16 vCPUs (Intel Xeon).", "r²SCAN+rVV10 single point (12 atoms, 108 k-points): 22 s on 16 vCPUs (Intel Xeon).", "Together these used 11 vCPU-minutes."]}}